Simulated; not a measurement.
{"formula": "Lu2Mo4O15", "space_group": "P2_1/c", "property": "spin–orbit splittings at the band edges", "method": {"name": "r²SCAN with spin–orbit coupling", "program": "dft", "known_error": "In our tests on 11 semiconductors with no atom heavier than tellurium, r²SCAN's split-off energies were typically 5% under the measured ones (in Carrier and Wei, arXiv:cond-mat/0403409), while its gaps are usually too narrow, and its spin splittings have had only one test against measurement (Sakano et al., arXiv:1205.3005)."}, "notes": ["The bands, and so the gap, were made self-consistent with spin–orbit coupling, with no atom moved.", "The crystal has an inversion, which with time reversal keeps every level twofold, so no band's spins are split.", "r²SCAN puts lutetium's filled 4f level too high, so it may form the valence top here or mix into it, where a real crystal's doesn't.", "Coordinates of k are in the reciprocal axes of the conventional cell.", "The remaining notes are on the crystal's structure and ground state.", "In a wide-gap oxide of Ti, V, Nb, Ta, Mo or W, the gap in r²SCAN is typically 0 to 15% below the measured edge of absorption, by our tests."], "structure": {"cell": {"a": 6.743, "b": 9.487, "c": 10.467, "beta": 105}, "sites": [["Lu", "4e", 0.2894, 0.0225, 0.7249], ["Mo", "4e", 0.1196, 0.0969, 0.1568], ["Mo", "4e", 0.4211, 0.7432, 0.9902], ["O", "2a", 0, 0, 0], ["O", "4e", 0.0493, 0.0295, 0.2944], ["O", "4e", 0.1125, 0.2198, 0.6472], ["O", "4e", 0.256, 0.6353, 0.3825], ["O", "4e", 0.2808, 0.6524, 0.0845], ["O", "4e", 0.3793, 0.0559, 0.1835], ["O", "4e", 0.3779, 0.1657, 0.8993], ["O", "4e", 0.475, 0.1242, 0.603]], "relaxed_in": "r²SCAN", "starting_structure": "a calculated one from the Materials Project"}, "values": {"r²SCAN_gap_without_the_coupling_eV": 3.72, "r²SCAN_gap_with_the_coupling_eV": 3.69, "valence_top_at": "zone-boundary point k = (0.5, 0.5, −0.5)", "conduction_bottom_at": "Γ", "valence_spin_splitting_meV": 0, "valence_spin_splitting_coefficient_α_eV_Å": 0, "conduction_spin_splitting_meV": 0, "conduction_spin_splitting_coefficient_α_eV_Å": 0}, "ground_state": {"method": "r²SCAN", "program": "dft", "energy_above_hull_meV_per_atom": 0, "magnetic_order": "none"}, "notes_on_the_results": {"notes": ["Without the coupling, neither edge is a threefold level that lies clear of the other bands, so no split-off energy is given."]}, "run_times": {"this_property": ["r²SCAN+SOC single point with band energies (42 atoms, 20 k-points, with a search for the band edges over many further k-points): 61 s on 16 vCPUs (AMD EPYC)."]}}